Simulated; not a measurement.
{"formula": "CoP", "space_group": "Pnma", "property": "magnetocrystalline anisotropy and orbital moments", "method": {"name": "r²SCAN with spin–orbit coupling, in the projected form, by second variation, summed by tetrahedra, without the spins' canting", "program": "dft", "known_error": "On 20 ferromagnetic metals in our tests, given their measured structures and orders, it had the measured easy direction for 16 and the anisotropy constant within a factor of two for 10, but another order can reverse its sign. r²SCAN has no unique form for spins that can tilt. On 60 random magnets with small cells, in the DFT code but with smearing, older PAW data and coarser k-meshes, the spin–orbit part in its multicollinear form, which we trust less, differed from the projected form's by a median of 21%, and had the other sign for 6."}, "notes": ["The anisotropy is for 0 K, and includes the dipolar energy. We haven't tested the orbital moments against measurements."], "caution": "The crystal's structure or ground state is in some doubt; see the notes after the results.", "values": {"anisotropy_constant_MJ_per_m3": 0.015, "anisotropy_energy_meV_per_magnetic_atom": 0.0022, "easy_axis": "b", "hard_axis": "a", "direction_is_clear_of_the_k_point_error": true, "spin_magnetisation_T": 0.15, "orbital_moments_μB": {"spins along b": {"Co": 0.003}, "spins along c": {"Co": 0.003}}}, "structure": {"cell": {"a": 5.004, "b": 3.259, "c": 5.546}, "sites": [["Co", "4c", -0.0016, 0.25, 0.2014], ["P", "4c", 0.1923, 0.25, 0.581]], "relaxed_in": "r²SCAN", "starting_structure": "a measured one from the Crystallography Open Database"}, "ground_state": {"method": "r²SCAN", "program": "dft", "energy_above_hull_meV_per_atom": 0, "magnetic_order": "ferromagnetic"}, "notes_on_the_results": {"notes": ["Spin–orbit coupling is added to the collinear state by second variation. In r²SCAN the spin moments within atomic spheres are Co 0.32 μB.", "The easiest direction is b. Spins along c cost 0.0022 meV per magnetic atom more, and along a, the hardest, 0.0097. The barrier between the first two is K = 0.0153 MJ/m³, to within about 0.0048 from the k-points and how they are summed.", "In meV per magnetic atom, the energy along c less that along b is made of +0.0023 from spin–orbit coupling in second variation with smearing, −0.0001 from removing the smearing and +0.0000 from the dipolar fields between the atoms (without a sample's shape). Half the change in each element's spin–orbit energy is Co +0.0020, P +0.0005. That splits what two elements cause together equally between them, and would add up to the first part if second order were exact.", "Orbital moments are means over a site's atoms, projected on orthogonalised (Löwdin) atomic orbitals, in second variation, and positive where parallel to the atom's spin.", "The anisotropy field 2|K|/M would be 0.253 T and the hardness 0.91, but no field, magnetic hardness or energy product is given as a value where μ₀M is under 0.2 T.", "The dipolar part is summed over the spin density of the run without spin–orbit coupling. It leaves out each atom's field on itself, taking an atom to be all the points that lie nearest to it.", "In its projected form, r²SCAN sees the spin density only along the direction that is being tested, so a tilt of the spins away from that direction has no exchange field. Symmetry lets the spins cant when they lie along some of these directions. The projected form leaves out the energy of that canting, which can exceed the whole anisotropy, and reverse its sign.", "The finest k-mesh has 4,000 points. The directions' energies are summed on it by tetrahedra, which have no smearing but converge more slowly with the k-mesh. The density, the spin and orbital moments and the elements' shares have a Gaussian smearing of 0.1 eV. The PAW data and the cutoff, of 561 eV, are the defaults of the DFT code.", "The remaining notes are on the crystal's structure and ground state.", "Learned potentials relaxed some other structures of this formula and put them higher, and DFT didn't calculate them, so one may still be lower.", "DFT often gives a metal weak moments that the real one lacks, so this one's may not be real."]}, "run_times": {"this_property": ["r²SCAN single point (8 atoms, 500 k-points, spin-polarised): 20 s on 4 vCPUs (Intel Xeon).", "NumPy and SciPy, dipolar sum over the spin density: 3 s on 4 vCPUs (Intel Xeon).", "r²SCAN single point with force-theorem magnetic anisotropy, continued from the converged state (8 atoms, 500 k-points, 4,000-point k-mesh for the non-self-consistent bands, spin-polarised): 3.0 min on 4 vCPUs (Intel Xeon).", "Together these used 14 vCPU-minutes."]}}